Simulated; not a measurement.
{"formula": "C6H6ClN", "space_group": "Pnma", "property": "effective masses", "method": {"name": "r²SCAN+rVV10 without spin–orbit coupling or phonons, as the bare bands' conductivity masses, averaged over each edge's carriers at 300 K", "program": "The DFT code and BoltzTraP2 26.3.1", "known_error": "We have no test on crystals of molecules, whose masses depend strongly on the functional, and whose real carriers often hop as small polarons."}, "notes": ["A carrier's mass is the harmonic mean over directions.", "The distance to the next band is the least at one k-point, among the states within 0.1 eV of the edge.", "The remaining notes are on the crystal's structure and ground state.", "In a crystal of molecules, the gap in r²SCAN+rVV10 was typically 35 to 45% narrower than by G₀W₀ in our tests."], "caution": "The crystal's structure or ground state is in some doubt; see the notes after the results.", "values": {"electron_mass_mₑ": 0.99, "electron_masses_by_direction_mₑ": {"along b": 0.85, "along a": 1.0, "along c": 1.1}, "electron_density_of_states_mass_mₑ": 0.97, "effective_density_of_conduction_states_at_300_K_per_cm3": 2.4e+19, "conduction_bottom_at": "Γ", "distance_to_the_next_conduction_band_eV": 0.45, "hole_mass_mₑ": 2.5, "hole_masses_by_direction_mₑ": {"along a": 1.7, "along c": 1.7, "along b": 23}, "hole_density_of_states_mass_mₑ": 3.9, "effective_density_of_valence_states_at_300_K_per_cm3": 2e+20, "valence_top_at": "Γ", "distance_to_the_next_valence_band_eV": 0.0}, "structure": {"cell": {"a": 8.47, "b": 7.112, "c": 9.053}, "sites": [["C", "4c", 0.1181, 0.25, 0.1059], ["C", "4c", 0.3731, 0.25, 0.9106], ["C", "8d", 0.1836, 0.0804, 0.0554], ["C", "8d", 0.1898, 0.5801, 0.4581], ["H", "8d", 0.0664, 0.6307, 0.7814], ["H", "8d", 0.1346, 0.552, 0.093], ["H", "8d", 0.1393, 0.0516, 0.4204], ["N", "4c", -0.0028, 0.25, 0.2078], ["Cl", "4c", 0.0363, 0.25, 0.707]], "relaxed_in": "r²SCAN+rVV10", "starting_structure": "a measured one from the Crystallography Open Database"}, "ground_state": {"method": "r²SCAN+rVV10", "program": "dft", "energy_above_hull_meV_per_atom": 252, "magnetic_order": "none"}, "notes_on_the_results": {"notes": ["The remaining notes are on the crystal's structure and ground state.", "Learned potentials relaxed some other structures of this formula and put them higher, and DFT didn't calculate them, so one may still be lower."]}, "run_times": {"this_property": ["r²SCAN+rVV10 single point with band energies, 7 runs (56 atoms, 16 k-points): from 6 s (bands at 4 k-points) to 55 s (bands at 320 k-points) on 16 vCPUs (Intel Xeon), summing to 3.5 min.", "BoltzTraP2, band interpolation and Boltzmann transport (56 atoms, 6 bands, 396 irreducible k-points): 7 s on 4 vCPUs (Intel Xeon).", "Together these used 57 vCPU-minutes."]}}